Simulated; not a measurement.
{"formula": "Co2RhGa4", "space_group": "I4/mmm", "property": "plasma frequency and Fermi velocity", "method": {"name": "r²SCAN", "program": "The DFT code and BoltzTraP2 26.3.1", "known_error": "In our tests on 28 metals, its plasma frequencies missed the measured ones by 13% in the median and were mostly too high, most of all in the magnets Fe and FeSn, at 1.7 and 2.6 times the measured."}, "notes": ["BoltzTraP2 interpolated the bands from 865 irreducible k-points. The sums over the Fermi surface are at 300 K, without spin–orbit coupling. The plasma frequency is Drude's, unscreened. All electrons are taken to have one mean free path λ, which isn't calculated. Correlations that make electrons heavier are left out.", "These are the figures of the magnetic order that is given, and can change much with that order.", "The remaining notes are on the crystal's structure and ground state.", "r²SCAN puts the magnetic metals Cr, Fe and Co too low in energy beside many of their compounds, so one that has been made can seem unstable, most of all where that element is among its competing phases.", "r²SCAN can give a metal moments that are too large, or that the real one lacks, and can choose the wrong order."], "structure": {"cell": {"a": 5.849, "c": 5.654}, "sites": [["Co", "4c", 0, 0.5, 0], ["Rh", "2a", 0, 0, 0], ["Ga", "8f", 0.25, 0.25, 0.25]], "relaxed_in": "r²SCAN", "starting_structure": "a calculated one from the Alexandria database"}, "values": {"plasma_frequency_eV": 4.73, "rms_fermi_velocity_1e5_m_per_s": 5.73, "resistivity_times_mean_free_path_1e-16_ohm_m2": 13.6, "lowest_plasma_frequency_eV": 4.1, "highest_plasma_frequency_eV": 5.02, "resistivity_times_mean_free_path_along_best_axis_1e-16_ohm_m2": 12.0, "resistivity_times_mean_free_path_along_worst_axis_1e-16_ohm_m2": 18.3}, "ground_state": {"method": "r²SCAN", "program": "dft", "energy_above_hull_meV_per_atom": 64, "magnetic_order": "antiferromagnetic"}, "notes_on_the_results": {"notes": ["The plasma frequency is 5.02 eV in the ab plane and 4.10 along c, with a root mean square of 4.73. On their own k-mesh, these sums have 0.36 states per eV and atom at the Fermi level.", "The resistivity times λ is 12.0 × 10⁻¹⁶ Ω m² in the ab plane and 18.3 along c, with a harmonic mean of 13.6."]}, "run_times": {"this_property": ["r²SCAN single point with band energies, 5 runs (7 atoms, 864 k-points, spin-polarised): from 14 s (bands at 125 k-points) to 42 s (bands at 865 k-points) on 16 vCPUs, summing to 1.9 min.", "BoltzTraP2, band interpolation and Boltzmann transport, 3 runs (7 atoms, 8 bands): from 10 s (125 irreducible k-points) to 19 s (865 irreducible k-points) on 4 vCPUs (AMD EPYC), summing to 42 s.", "Together these used 32 vCPU-minutes."]}}